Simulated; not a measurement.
{"formula": "Ca2Ta2O6F", "space_group": "Fd-3m", "property": "surface energy and work function", "of": {"face": "(1 1 1)", "terminations": ["3 O, with CaTa3 at 0.50 Å beneath it as cut", "3 O, with F at 0.25 Å beneath it as cut"]}, "method": {"name": "r²SCAN on a slab", "program": "dft", "known_error": "In our r²SCAN tests on four faces of Fe and Ni, work functions were 0.25 to 1.0 eV too low, and Fe's mean surface energy matched measurement; other magnets' are untested."}, "notes": ["The slab was started in the crystal's magnetic order, and no other was tried at the face.", "The surface stress is rough: in our test on one face of a metal, it went from 0.8 to 1.9 N/m with the mesh and the thickness.", "The cut breaks 6.5 Ca–O (2.51 Å), 6.5 Ta–O (2.02 Å) and 2.2 Ca–F (2.24 Å) bonds per nm², for the two new faces together.", "The slab's two sides differ, so its energy and stress are their means, and any pair of numbers is in the order of the terminations.", "The slab is bare and stoichiometric. A learned potential (PET-OMat) chose its cut and starting positions, from which r²SCAN relaxed it, with its middle held. A reconstruction may have been missed, and no other thickness was tried.", "The values leave out spin–orbit coupling.", "The remaining notes are on the crystal's structure and ground state.", "Without a U, r²SCAN can turn an insulating oxide or halide with moments into a metal.", "r²SCAN can give a metal moments that are too large, or that the real one lacks, and can choose the wrong order."], "caution": "Some of these results are doubtful; see the notes after them.", "values": {"mean_surface_energy_J_per_m2": null, "work_function_eV": [2.68, 3.4], "mean_tensile_surface_stress_averaged_over_directions_N_per_m": 2.8, "outer_atoms_move_out_from_slab_middle_A": [{"O": -0.05}, {"O": -0.1}]}, "structure": {"origin_choice": 2, "cell": {"a": 10.333}, "sites": [["Ca", "16c", 0, 0, 0], ["Ta", "16d", 0.5, 0.5, 0.5], ["O", "48f", 0.4166, 0.125, 0.125], ["F", "8a", 0.125, 0.125, 0.125]], "relaxed_in": "r²SCAN", "starting_structure": "a measured one from the Crystallography Open Database", "slab": {"atoms": 44, "thickness_A": 11.9, "surface_cell": {"a": 7.31, "b": 7.31, "gamma": 120.0}}}, "ground_state": {"method": "r²SCAN", "program": "dft", "energy_above_hull_meV_per_atom": 77, "magnetic_order": "ferromagnetic"}, "notes_on_the_results": {"notes": ["Relaxed in a learned potential, the crystal would itself distort in this face's cell. That may have lowered the surface energy by up to 0.19 J/m², so it isn't given as a value. The slab's free planes may have distorted too, so its other values are less sure.", "The remaining notes are on the crystal's structure and ground state.", "The Ta ions lie on a symmetry axis and, by a rough count from the net moment, may have their d level partly filled, and no run started from a Jahn–Teller distortion that alternates from ion to ion. So r²SCAN could have missed a gap that needs such a distortion, or an order of the orbitals or charges."]}, "run_times": {"this_property": ["The learned potential PET-OMat, first guess at the structure, which DFT may not use (22 atoms): 14 s on 4 vCPUs (AMD EPYC).", "The learned potential PET-OMat, screening and relaxations of candidate slabs, 4 runs: from 1.7 min (at most 96 atoms, 1 face) to 7.6 min (at most 173 atoms, 4 faces) on 16 vCPUs, summing to 16 min.", "r²SCAN relaxation in a fixed cell, 4 runs (spin-polarised, cell with vacuum): from 87 s (44 atoms, 25 k-points, 10 steps) to 21 min (110 atoms, 15 k-points, 10 steps) on 16 vCPUs (AMD EPYC), summing to 46 min.", "r²SCAN single point, 7 runs (spin-polarised): from 49 s (44 atoms, 64 k-points, cell with vacuum) to 14 min (110 atoms, 32 k-points, cell with vacuum) on 16 vCPUs (AMD EPYC), summing to 37 min.", "r²SCAN single point with band energies, 2 runs (110 atoms, 32 k-points, spin-polarised, cell with vacuum): 18 min (bands at 15 k-points) and 18 min (bands at 17 k-points) on 16 vCPUs (AMD EPYC).", "Together these used 36 vCPU-hours.", "These runs were for 4 cuts of its faces together."]}}